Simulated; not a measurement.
{"formula": "Na2Zn2O3", "space_group": "P4_32_12", "property": "pair of antisites", "of": {"defect": "Na and Zn on each other's sites", "charge": 0}, "method": {"name": "r²SCAN supercell, relaxed in a fixed cell", "program": "dft", "known_error": "It wasn't checked against measurement; in our tests larger cells changed it by up to 0.52 eV, and may change it by more where the two atoms aren't neighbours or leave their sites."}, "notes": ["Two nearby atoms of unlike elements, from among Na and Zn, were exchanged in a supercell of 112 atoms that repeats every 12.3 Å, and all atoms were relaxed in the fixed cell.", "Only the neutral defect was calculated, though in a crystal with a gap a charged one may cost less.", "The remaining notes are on the crystal's structure and ground state.", "The gap of an oxide of Zn, Cd, In or tetravalent Sn in r²SCAN is often half the real one."], "values": {"energy_to_exchange_two_nearby_atoms_eV": 1.06}, "structure": {"cell": {"a": 6.16, "c": 9.347}, "sites": [["Na", "8b", 0.0332, 0.2442, 0.3544], ["Zn", "8b", 0.0438, 0.2453, 0.8858], ["O", "4a", 0.6769, 0.6769, 0], ["O", "8b", 0.0122, 0.7419, 0.594]], "relaxed_in": "r²SCAN", "starting_structure": "a calculated one from the Materials Project"}, "ground_state": {"method": "r²SCAN", "program": "dft", "energy_above_hull_meV_per_atom": 0, "magnetic_order": "none"}, "notes_on_the_results": {"notes": ["The cheapest pair is Na–Zn (3.15 Å), whose exchange takes 1.06 eV.", "The mean distance to the atoms that were nearest to each site goes from 2.37 to 2.04 Å with Zn on Na's site (4 O, which end at 1.90 to 2.16 Å) and from 1.98 to 2.22 Å with Na on Zn's site (4 O). The distances that shorten by 0.4 Å or more, to under 3.6 Å, are 1 Na–O from 3.80 to 3.23 Å, 1 O–O from 3.95 to 3.30 Å and 1 O–O from 4.15 to 3.39 Å. One O atom moves by 0.7 Å.", "The crystal's gap in r²SCAN is 1.80 eV, and the swap leaves no level deep in it, and no free electrons or holes.", "A learned potential (PET-OMat) gave DFT its first guesses, and found no other low minimum by pushing the atoms around this pair, leaving aside any in which it goes back. Also relaxed: Na–Zn (3.02 Å), 0.03 eV higher; Na–Zn (3.00 Å), 0.09 eV higher; Na–Zn (3.07 Å), 0.33 eV higher; Na–Zn (3.19 Å), 0.33 eV higher; Na–Zn (2.88 Å), 0.39 eV higher."]}, "run_times": {"this_property": ["The learned potential PET-OMat, relaxations of a supercell with an antisite pair (112 atoms, 6 defect positions): 63 s on 16 vCPUs (AMD EPYC).", "r²SCAN relaxation in a fixed cell, 7 runs (112 atoms, 9 k-points): from 72 s to 1.9 min (both of those: 4 steps) on 16 vCPUs (Intel Xeon), summing to 11 min.", "r²SCAN single point, 15 runs (112 atoms): from 87 s (16 k-points) to 2.6 min (9 k-points, spin-polarised) on 16 vCPUs (Intel Xeon), summing to 31 min.", "r²SCAN single point, 2 runs (28 atoms): 25 s (36 k-points) and 33 s (64 k-points) on 4 vCPUs (Intel Xeon).", "Together these used 11 vCPU-hours.", "Its runs, timed or not, include those on the perfect crystal."]}}